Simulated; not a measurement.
{"formula": "GaAlTeO6", "space_group": "P4_2nm", "property": "surface energy and band edges", "of": {"face": "(1 1 0)", "termination": "3 O, with Ga2Al2Te2O6 at 1.24 Å beneath it as cut"}, "method": {"name": "r²SCAN on a slab, with HSE06 for the band edges that are marked so", "program": "dft", "known_error": "In our tests on ten faces, ionisation energies were on average 0.4 eV off in HSE06 and 0.8 in r²SCAN, and up to 1.1 and 1.7 too low (MgO), and seven faces' affinities 0.3 and 0.4 eV off on average, and up to 0.9 and 1.2; the surface energy is untested."}, "notes": ["The band edges are the crystal's own, and leave out the face's states in the gap.", "The cut breaks 3.5 Al–O (1.92 Å), 3.5 Ga–O (1.97 Å) and 3.5 Te–O (1.93 Å) bonds per nm², for the two new faces together.", "The slab is bare and stoichiometric. A learned potential (PET-OMat) chose its cut and starting positions, from which r²SCAN relaxed it, with its middle held. A reconstruction may have been missed.", "The values leave out spin–orbit coupling.", "The remaining notes are on the crystal's structure and ground state.", "The gap in r²SCAN is typically 20 to 30% too narrow, by our tests."], "caution": "Some of these results are doubtful; see the notes after them.", "structure": {"cell": {"a": 4.506, "c": 8.854}, "sites": [["Ga", "2a", 0, 0, 0], ["Al", "2a", 0, 0, 0.3303], ["Te", "2a", 0, 0, 0.6654], ["O", "4c", 0.1907, 0.1907, 0.4973], ["O", "4c", 0.1965, 0.1965, 0.1697], ["O", "4c", 0.1988, 0.1988, 0.8283]], "relaxed_in": "r²SCAN", "starting_structure": "a calculated one from the Alexandria database", "slab": {"atoms": 108, "thickness_A": 19.1, "surface_cell": {"a": 6.37, "b": 8.85, "gamma": 90.0}}}, "values": {"surface_energy_J_per_m2": 1.47, "ionisation_energy_eV": 8.35, "electron_affinity_eV": 5.82, "ionisation_energy_hse06_eV": 9.29, "electron_affinity_hse06_eV": 5.59, "gap_at_face_eV": 0.39, "filled_surface_states_above_valence_top_eV": 1.14, "empty_surface_states_below_conduction_bottom_eV": 1.0, "tensile_surface_stress_averaged_over_directions_N_per_m": 0.9, "outer_atoms_move_out_from_slab_middle_A": {"O": 0.06}}, "ground_state": {"method": "r²SCAN", "program": "dft", "energy_above_hull_meV_per_atom": 3, "magnetic_order": "none"}, "notes_on_the_results": {"notes": ["The surface stress isn't converged with thickness: a thinner slab gives 1.3 N/m."]}, "run_times": {"this_property": ["The learned potential PET-OMat, first guess at the structure, which DFT may not use (18 atoms): 9 s on 4 vCPUs (AMD EPYC).", "The learned potential PET-OMat, screening and relaxations of candidate slabs, 3 runs (at most 128 atoms): from 2.7 min (1 face) to 8.7 min (12 faces) on 16 vCPUs (AMD EPYC), summing to 15 min.", "r²SCAN relaxation in a fixed cell, 6 runs (cell with vacuum): from 17 s (54 atoms, 8 k-points, 5 steps) to 2.1 min (90 atoms, 8 k-points, 6 steps) on 16 vCPUs (Intel Xeon), summing to 6.7 min.", "r²SCAN single point, 8 runs (cell with vacuum): from 24 s (54 atoms, 15 k-points) to 1.8 min (108 atoms, 20 k-points) on 16 vCPUs, summing to 6.3 min.", "r²SCAN single point, 5 runs: from 12 s (18 atoms, 90 k-points) to 57 s (18 atoms, 220 k-points) on 4 vCPUs (Intel Xeon), summing to 2.8 min.", "r²SCAN single point with band energies, 3 runs (cell with vacuum): from 98 s (90 atoms, 15 k-points, bands at 18 k-points) to 2.4 min (108 atoms, 20 k-points, bands at 16 k-points) on 16 vCPUs (Intel Xeon), summing to 5.7 min.", "r²SCAN single point with band energies (18 atoms, 75 k-points, bands at 1 k-point): 13 s on 4 vCPUs (Intel Xeon).", "HSE06 single point, 4 runs: from 25 s (18 atoms, 75 k-points) to 2.8 min (72 atoms, 6 k-points, cell with vacuum) on 16 vCPUs, summing to 5.1 min.", "Together these used 11 vCPU-hours.", "These runs were for 3 cuts of its faces together."]}}